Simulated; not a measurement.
{"formula": "SrIrPdGaSn", "space_group": "P4/nmm", "property": "electric field gradients and quadrupole couplings", "method": {"name": "r²SCAN", "program": "our DFT code", "known_error": "These runs use's own PAW data, which differ from the ground state's."}, "notes": ["The gradients are for atoms at rest. Vzz is the tensor's principal value of largest size. A coupling is the size of eQVzz/h, for the isotope's tabulated quadrupole moment Q (Stone, IAEA, INDC(NDS)-0833, 2021).", "Spin–orbit coupling is left out, which can move the gradients at and beside Ir and Sn. In our tests it moved some heavy elements' by next to nothing, and Bi's in Bi₂Se₃ by over half."], "caution": "Some of these results are doubtful; see the notes after them.", "structure": {"origin_choice": 2, "cell": {"a": 4.55, "c": 10.16}, "sites": [["Sr", "2c", 0.25, 0.25, 0.2354], ["Ir", "2c", 0.25, 0.25, 0.6394], ["Pd", "2a", 0.75, 0.25, 0], ["Ga", "2c", 0.25, 0.25, 0.8822], ["Sn", "2b", 0.75, 0.25, 0.5]], "relaxed_in": "r²SCAN", "starting_structure": "a calculated one from the Open Quantum Materials Database"}, "values": {"sites": {"Sr": {"Vzz_1e21_V_per_m2": 2.74, "asymmetry": 0.0, "isotope": "87Sr", "quadrupole_coupling_size_MHz": 20.2, "highest_NQR_line_MHz": 3.36}, "Ir": {"Vzz_1e21_V_per_m2": -8.18, "asymmetry": 0.0, "Vzz_axis": "along c (towards a neighbouring Ga)", "isotope": "191Ir", "quadrupole_coupling_size_MHz": 161, "highest_NQR_line_MHz": 80.7}, "Pd": {"Vzz_1e21_V_per_m2": 7.9, "asymmetry": 0.0, "isotope": "105Pd", "quadrupole_coupling_size_MHz": 126, "highest_NQR_line_MHz": 37.8}, "Ga": {"Vzz_1e21_V_per_m2": -6.81, "asymmetry": 0.0, "isotope": "69Ga", "quadrupole_coupling_size_MHz": 28.2, "highest_NQR_line_MHz": 14.1}, "Sn": {"Vzz_1e21_V_per_m2": -5.72, "asymmetry": 0.0}}}, "ground_state": {"method": "r²SCAN", "program": "our DFT code", "energy_above_hull_meV_per_atom": 51, "magnetic_order": "none"}, "notes_on_the_results": {"notes": ["By Löwdin's projections in our DFT code, Ir's d orbitals hold 8.24 electrons, and dxy + dx²−y² − (dxz + dyz)/2 − dz² is +0.02, with z along the axis of Vzz. These counts move charge from anions to cations, so they compare only between sites with like neighbours, and to about 0.03 electron. A positive imbalance makes Vzz more positive, but uneven p orbitals, which aren't counted, often outweigh it.", "The gradient at Pd is what is left of large parts that cancel. In our repeats of gradients over 0.3 × 10²¹ V/m² that passed our other checks, our DFT code's and VASP's sizes differed by over a quarter at 3 of 36 sites of Pd.", "The gradient at Ir is less sure than the known error says.", "At Sr, Pd, Ga and Sn, a coarser mesh of k-points may change the gradient by up to a quarter, or by 0.04 × 10²¹ V/m² where it is small."]}, "run_times": {"this_property": ["Our DFT code, r²SCAN single point with electric field gradients (10 atoms, 1,960 k-points): 81 s on 4 vCPUs (Intel Xeon).", "Our DFT code, r²SCAN single point with electric field gradients on a coarser k-mesh as a check (10 atoms, 968 k-points): 35 s on 4 vCPUs (Intel Xeon).", "Our DFT code, r²SCAN single point (10 atoms, 432 k-points): 20 s on 4 vCPUs (AMD EPYC).", "Together these used 9.1 vCPU-minutes."]}}